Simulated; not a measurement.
{"title": "HF breaking the last Ge–Si back bond of (*Si)GeI₃, on Si(111), with one H on each top Si atom", "sort": "cleavage of the last back bond", "process": "chemical etching, by neutral molecules or atoms in a vacuum, with no ions, light or solvent", "equation": "(*Si)GeI₃ + HF(g) → *SiH + GeI₃F(g)", "notation": "A star marks an atom that is bound to the rest of the solid, a dot a dangling bond, and (g) one molecule or atom in the gas.", "surface": "Si(111), with one H on each top Si atom. In place of one H, a further Ge atom with I, I and I was bound to the surface.", "molecules": ["HF, hydrogen fluoride"], "series": [{"series": "A molecule breaks one of a surface atom's bonds (the proton's relay: none; the surface: Si(111), with one H on each top Si atom; the site: 1; the bond: to *Si (a back bond); the atom's end groups: I₃; the atom's bonds to the solid: 1; the added atom: Ge)", "what_changes": "the etchant", "here": "HF"}, {"series": "A molecule breaks one of a surface atom's bonds (the etchant: HF; the surface: Si(111), with one H on each top Si atom; the site: 1; the bond: to *Si (a back bond); the atom's end groups: I₃; the atom's bonds to the solid: 1; the added atom: Ge)", "what_changes": "the proton's relay", "here": "none"}, {"series": "A molecule breaks one of a surface atom's bonds (the etchant: HF; the proton's relay: none; the surface: Si(111), with one H on each top Si atom; the site: 1; the bond: to *Si (a back bond); the atom's bonds to the solid: 1; the added atom: Ge)", "what_changes": "the atom's end groups", "here": "I₃"}], "method": {"slab": "The slab was cut from the bulk crystal, with 3 bilayers and an H-capped back. The lowest bilayer and its H are held. For this record DFT relaxed all but the 27 held atoms of the slab's 75 (GeSi₅₄H₁₇I₃), in a periodic cell of 11.53 by 11.53 Å at 120° (1.15 nm²) that is 27.5 Å high.", "dft": "Plane-wave PAW DFT in our DFT code, with a cutoff of 570 eV (around which the plane waves fade out), a 2×2 mesh of k-points shifted from Γ by 0.5 and 0.5 of a step, Gaussian smearing of 0.01 eV and a dipole correction. Each gas is one molecule in a box, at the same cutoff. Structures were converged on r²SCAN+rVV10's own forces, to 0.03 eV/Å unless a doubt says otherwise, by our optimiser, in which a learned potential only chooses the next point. Each energy is then a single point with a search for lower electronic states, magnetic ones included. The values in HSE06-D3(BJ), rev-vdW-DF2 and RPBE are such single points on r²SCAN+rVV10's structures, and not those methods' own minima or saddles. RPBE has no dispersion term, so can put a state that dispersion binds, as it does a large adsorbed molecule, far too high. VASP 6.6.1 repeated r²SCAN+rVV10's single points, with its own PAW datasets and a cutoff of 600 eV.", "search": "Paths were searched with the potential PET-MAD (PET-MAD-S 1.6, learned from r²SCAN without spin), with D3(BJ) added. From 1 choice of reacting atoms it relaxed 111 poses with the bonds half made, tried to climb from 9 of them to saddles, and drove the bonds from 10 other starts, and found 10 paths, repeats included. 6 of the lowest paths were then tried in DFT. The record gives one that runs downhill from the gas if there is one, and otherwise the lowest, preferring those without side reactions. Each saddle has a negative curvature in DFT, and was followed down on both sides. A lower path, or another reaction altogether, may exist. Any barrier between the gas and the path's start wasn't searched for in DFT. Beside those counts, a second search from 23 new starts, with another learned potential, offered DFT one further path. The lowest product was also sought by a second search, from new starts.", "clusters": "A value “on a cluster” is the slab's in HSE06-D3(BJ), plus the named method's less HSE06-D3(BJ)'s on H10FGeI3Si4, which is cut from each structure around the reacting atoms, with H on its 9 cut bonds. A gas is its own cluster. Those runs are our DFT code's, all-electron and scalar-relativistic, with the functionals in x2c-TZVPPall with added diffuse functions, and with no counterpoise correction. CCSD(T) is on restricted Hartree–Fock orbitals, with a frozen core and frozen natural orbitals, in x2c-TZVPPall, and MP2 adds the step to x2c-QZVPPall with diffuse functions, without extrapolating. Whatever the cluster leaves out, such as most of a molecule's binding by dispersion, stays the hybrid's. As a test of the cut, the change from r²SCAN+rVV10 to HSE06-D3(BJ) in the barrier differs by 0.06 eV between cluster and slab, or 2% of that value.", "zero_point_terms": "They are harmonic, from the vibrations of 10 atoms at and around the reacting bonds, with all the others held.", "warnings": "The optimiser's points go through the program's interface for dynamics, which can warn of a trajectory's energy whenever the search jumps to an unrelated structure. A real change of electronic state at a given structure shows against its single point, and is then listed as a doubt."}, "known_errors": ["Where 17 saddles from the same search were set against experiments, mostly for small molecules on silicon and metals, r²SCAN+rVV10's energy from the gas was off by 0.38 eV on average (70% of their mean size), and too low in 16. Against seven measured activation energies of eliminations from silanes, halodisilanes and germanes in the gas, r²SCAN+rVV10 with zero-point terms was off by 0.18 eV on average (8%), and missed our mark on the changes between like reactions (0.28 eV off, or about 100% of their mean size). On those molecules ωB97M-V (7%) and CCSD(T) (5%) met our marks. The highest step of one atom's removal didn't predict the measured activation energies of eight whole etches of Si and SiO₂, and missed our mark. Three of those, all by halogens or their atoms, had a stage for which no path to a stable product was found, and the other five were off by 0.8 eV on average (about 80%).", "In a random 44 steps with a whole barrier, a harder search from another seed moved that by a mean 0.04 eV (3%), and lowered no highest saddle by over 0.05 eV, but in two it found only a barrier 0.3 or 0.5 eV (5 or 48%) higher. Of eight with a partial or stray path, it lowered one by 1.05 eV (75% of those barriers' mean). Of 11 with no barrier, it gave a saddle in one. ", "Energies are electronic ones, extrapolated to no smearing, with no zero-point, thermal or entropy terms and no spin–orbit coupling. They hold for this slab and coverage, and the slab's size wasn't varied for this case."], "reacting_bonds": {"mechanism_searched": "The reacting Ge atom gains F, and the Si atom from which it parts gains H.", "site_and_mechanism": "directly", "bonds_to_form": ["Ge72–F76", "Si46–H77"], "bonds_to_break": ["F76–H77", "Ge72–Si46"]}, "outcome": "One saddle was found on the path.", "values": [{"quantity": "barrier", "definition": "The energy of the saddle less that of the path's start.", "eV": {"r²SCAN+rVV10": 2.3, "CCSD(T) on a cluster": 2.82, "HSE06-D3(BJ)": 2.62, "rev-vdW-DF2": 2.19, "RPBE": 2.18, "ωB97M-V on a cluster": 2.71, "r²SCAN+rVV10 in VASP": 2.3}, "agreement": "The slab's 3 methods with dispersion span 0.43 eV, or 19% of r²SCAN+rVV10's value.", "zero_point_term_to_add_eV": {"r²SCAN+rVV10": -0.15}}, {"quantity": "saddle's energy from the gas", "definition": "The energy of the saddle less that of the reactants apart. It's negative where the saddle lies below the gas's level.", "eV": {"r²SCAN+rVV10": 2.03, "CCSD(T) on a cluster": 2.63, "HSE06-D3(BJ)": 2.39, "rev-vdW-DF2": 1.95, "RPBE": 2.13, "ωB97M-V on a cluster": 2.5, "r²SCAN+rVV10 in VASP": 2.03}, "agreement": "The slab's 3 methods with dispersion agree on the sign, and span 0.44 eV, or 22% of r²SCAN+rVV10's value. RPBE, without dispersion, has the same sign as r²SCAN+rVV10.", "zero_point_term_to_add_eV": {"r²SCAN+rVV10": -0.11}}, {"quantity": "reverse barrier", "definition": "The energy of the saddle less that of the path's end.", "eV": {"r²SCAN+rVV10": 2.18, "CCSD(T) on a cluster": 2.54, "HSE06-D3(BJ)": 2.15, "rev-vdW-DF2": 1.98, "RPBE": 2.46, "ωB97M-V on a cluster": 2.49, "r²SCAN+rVV10 in VASP": 2.17}, "agreement": "The slab's 3 methods with dispersion span 0.20 eV, or 9% of r²SCAN+rVV10's value.", "zero_point_term_to_add_eV": {"r²SCAN+rVV10": -0.12}}, {"quantity": "adsorption energy", "definition": "The energy of the path's start less that of the reactants apart. It's negative where the gas binds, before it reacts. Only places near the reacting sites were searched.", "eV": {"r²SCAN+rVV10": -0.27, "CCSD(T) on a cluster": -0.19, "HSE06-D3(BJ)": -0.23, "rev-vdW-DF2": -0.24, "RPBE": -0.05, "ωB97M-V on a cluster": -0.21, "r²SCAN+rVV10 in VASP": -0.27}, "agreement": "The slab's 3 methods with dispersion agree on the sign, and span 0.04 eV, or 15% of r²SCAN+rVV10's value. RPBE, without dispersion, has the same sign as r²SCAN+rVV10.", "zero_point_term_to_add_eV": {"r²SCAN+rVV10": 0.04}}, {"quantity": "reaction energy", "definition": "The energy of the products apart less that of the reactants apart. It's negative where the step releases energy. The surface after was relaxed from this path's end, and may not be in its lowest form.", "eV": {"r²SCAN+rVV10": 0.16, "CCSD(T) on a cluster": 0.6, "HSE06-D3(BJ)": 0.78, "rev-vdW-DF2": 0.31, "RPBE": -0.54, "ωB97M-V on a cluster": 0.5, "r²SCAN+rVV10 in VASP": 0.19}, "agreement": "The slab's 3 methods with dispersion agree on the sign, and span 0.62 eV, or 388% of r²SCAN+rVV10's value. RPBE, without dispersion, has the opposite sign to r²SCAN+rVV10.", "zero_point_term_to_add_eV": {"r²SCAN+rVV10": 0.0}}, {"quantity": "reaction energy before anything leaves", "definition": "The energy of the path's end less that of the reactants apart.", "eV": {"r²SCAN+rVV10": -0.16, "CCSD(T) on a cluster": 0.1, "HSE06-D3(BJ)": 0.24, "rev-vdW-DF2": -0.02, "RPBE": -0.33, "ωB97M-V on a cluster": 0.01, "r²SCAN+rVV10 in VASP": -0.14}, "agreement": "The slab's 3 methods with dispersion disagree on the sign, and span 0.40 eV, or 250% of r²SCAN+rVV10's value. RPBE, without dispersion, has the same sign as r²SCAN+rVV10. CCSD(T) on a cluster has the opposite sign to r²SCAN+rVV10.", "zero_point_term_to_add_eV": {"r²SCAN+rVV10": 0.01}}, {"quantity": "desorption energy of what leaves", "definition": "The energy of the products apart less that of the path's end. It includes the surface's relaxation afterwards, and no barrier to it was searched for.", "eV": {"r²SCAN+rVV10": 0.32, "CCSD(T) on a cluster": 0.5, "HSE06-D3(BJ)": 0.53, "rev-vdW-DF2": 0.33, "RPBE": -0.22, "ωB97M-V on a cluster": 0.5, "r²SCAN+rVV10 in VASP": 0.34}, "agreement": "The slab's 3 methods with dispersion agree on the sign, and span 0.21 eV, or 66% of r²SCAN+rVV10's value. RPBE, without dispersion, has the opposite sign to r²SCAN+rVV10.", "zero_point_term_to_add_eV": {"r²SCAN+rVV10": -0.01}}], "rate_constants": {"about": "log₁₀ of rates in s⁻¹ over one saddle at one site, by harmonic transition-state theory. Each takes its method's energies, and r²SCAN+rVV10's quantum vibrations of the atoms that the zero-point terms cover, with those under 50 cm⁻¹ raised to that. The spread is that of the methods with dispersion. It isn't the whole error, since tunnelling, other paths, anharmonic motion and the other atoms' entropy are left out. None is given where a barrier is too low for the theory, or from a molecule that the method binds by under 3kT. They haven't been checked against measurements, and aren't rates of growth or etching.", "tables": [{"of": "From the gas over the saddle. It's for a free site and an ideal gas at 1 Torr, and holds while adsorbed molecules mostly desorb again. None is given where they would mostly fill the site.", "rates": [{"celsius": 25, "log10_per_second": {"r²SCAN+rVV10": -29.5, "CCSD(T) on a cluster": -39.8, "HSE06-D3(BJ)": -35.7, "rev-vdW-DF2": -28.3, "RPBE": -31.4, "ωB97M-V on a cluster": -37.6}, "spread_in_decades": 11.5}, {"celsius": 250, "log10_per_second": {"r²SCAN+rVV10": -15.6, "CCSD(T) on a cluster": -21.5, "HSE06-D3(BJ)": -19.2, "rev-vdW-DF2": -14.9, "RPBE": -16.7, "ωB97M-V on a cluster": -20.2}, "spread_in_decades": 6.6}, {"celsius": 600, "log10_per_second": {"r²SCAN+rVV10": -8.1, "CCSD(T) on a cluster": -11.6, "HSE06-D3(BJ)": -10.2, "rev-vdW-DF2": -7.7, "RPBE": -8.7, "ωB97M-V on a cluster": -10.8}, "spread_in_decades": 3.9}]}, {"of": "From the path's start over the saddle. The molecule can desorb instead, so this doesn't rank gases by how readily they react.", "rates": [{"celsius": 25, "log10_per_second": {"r²SCAN+rVV10": -24.7, "CCSD(T) on a cluster": -33.6, "HSE06-D3(BJ)": -30.3, "rev-vdW-DF2": -23.0, "RPBE": null, "ωB97M-V on a cluster": -31.8}, "spread_in_decades": 10.6}, {"celsius": 250, "log10_per_second": {"r²SCAN+rVV10": -9.2, "CCSD(T) on a cluster": -14.2, "HSE06-D3(BJ)": -12.3, "rev-vdW-DF2": -8.2, "RPBE": null, "ωB97M-V on a cluster": -13.2}, "spread_in_decades": 6.0}, {"celsius": 600, "log10_per_second": {"r²SCAN+rVV10": -0.9, "CCSD(T) on a cluster": null, "HSE06-D3(BJ)": null, "rev-vdW-DF2": null, "RPBE": null, "ωB97M-V on a cluster": null}}]}, {"of": "Backwards from the path's end over the saddle. The molecule can desorb instead, so this doesn't rank gases by how readily they react.", "rates": [{"celsius": 25, "log10_per_second": {"r²SCAN+rVV10": -22.3, "CCSD(T) on a cluster": -28.2, "HSE06-D3(BJ)": -21.6, "rev-vdW-DF2": -18.7, "RPBE": null, "ωB97M-V on a cluster": -27.5}, "spread_in_decades": 9.5}, {"celsius": 250, "log10_per_second": {"r²SCAN+rVV10": -7.0, "CCSD(T) on a cluster": -10.4, "HSE06-D3(BJ)": -6.7, "rev-vdW-DF2": -5.0, "RPBE": null, "ωB97M-V on a cluster": -10.0}, "spread_in_decades": 5.4}, {"celsius": 600, "log10_per_second": {"r²SCAN+rVV10": 1.1, "CCSD(T) on a cluster": -0.9, "HSE06-D3(BJ)": 1.3, "rev-vdW-DF2": 2.3, "RPBE": null, "ωB97M-V on a cluster": -0.6}, "spread_in_decades": 3.2}]}]}, "notes": ["Where two minima follow each other on the path, the saddle between them wasn't located. They can differ in conformation or in bonding.", "A separate search over sites and conformers found no product of this equation alone that lies more than 0.05 eV below this path's."], "states": {"about": "All of these are r²SCAN+rVV10's, unless a key names another method. An atom's number is its place in the cell, and a bonded neighbour is any atom within about 1.3 times the sum of the covalent radii, which at a saddle can be a mere contact. Energies count from the surface before the step, with any arriving gas far away. An imaginary wavenumber is from DFT's curvature along a direction that the optimiser's model gave, so its size is a lower limit. Stiff vibrations are the harmonic ones above 1300 cm⁻¹, of the atoms around the reacting bonds alone. Bader's charges are left out where their basins were doubtful, and on a slab with covalent bonds between like atoms, where their signs can mislead. Löwdin's are on another scale, and are too positive by the electrons that their orbitals miss, as their mean shows. A slab's gap and edges are those of the whole thin slab at its k-points, surface states and underside included, so they aren't the material's own. Those points omit Γ, so they can overstate even the slab's gap, and serve only to compare states. Where a molecule has no bound empty level, its LUMO is a state of its box. The dipole is the whole cell's, and is positive where its positive end is on top.", "in_order": [{"state": "the surface before the step", "is": "a minimum", "lengths_Å": {"Ge72–Si46": 2.45}, "bonded_neighbours_Å": {"Si46": "Si45 2.36, Si37 2.36, Si43 2.36, Ge72 2.45", "Ge72": "Si46 2.45, I73 2.55, I74 2.55, I75 2.55"}, "loewdin_charges_e": {"Si46": 0.07, "Ge72": 0.29, "mean of all atoms": 0.04}, "gap_eV": {"r²SCAN+rVV10": 1.41, "HSE06-D3(BJ)": 1.84}, "band_edges_from_the_vacuum_eV": {"r²SCAN+rVV10": {"highest_filled": -5.54, "lowest_empty": -4.14}, "HSE06-D3(BJ)": {"highest_filled": -5.79, "lowest_empty": -3.95}}, "dipole_e_Å": -0.32}, {"state": "the arriving gas", "is": "a molecule of HF", "lengths_Å": {"F76–H77": 0.92}, "stiff_vibrations_per_cm": [4095], "bonded_neighbours_Å": {"F76": "H77 0.92", "H77": "F76 0.92"}, "loewdin_charges_e": {"F76": -0.46, "H77": 0.53, "mean of all atoms": 0.04}, "homo_lumo_gap_eV": {"r²SCAN+rVV10": 9.73, "HSE06-D3(BJ)": 10.74}}, {"state": "the path's start", "is": "a minimum", "energy_eV": -0.27, "lengths_Å": {"Ge72–F76": 4.3, "Si46–H77": 4.8, "F76–H77": 0.93, "Ge72–Si46": 2.45}, "stiff_vibrations_per_cm": [3805], "bonded_neighbours_Å": {"Si46": "Si45 2.36, Si37 2.36, Si43 2.36, Ge72 2.45", "Ge72": "Si46 2.45, I73 2.54, I75 2.54, I74 2.58", "F76": "H77 0.93", "H77": "F76 0.93"}, "loewdin_charges_e": {"Si46": 0.07, "Ge72": 0.28, "F76": -0.47, "H77": 0.47, "mean of all atoms": 0.04}, "gap_eV": {"r²SCAN+rVV10": 1.38, "HSE06-D3(BJ)": 1.82}, "dipole_e_Å": -0.29}, {"state": "intermediate 1", "is": "a minimum", "energy_eV": -0.27, "lengths_Å": {"Ge72–F76": 4.31, "Si46–H77": 4.82, "F76–H77": 0.93, "Ge72–Si46": 2.45}}, {"state": "the saddle", "is": "a saddle", "energy_eV": 2.03, "lengths_Å": {"Ge72–F76": 2.01, "Si46–H77": 1.73, "F76–H77": 1.31, "Ge72–Si46": 3.02}, "angles_deg": {"H77–F76–Ge72": 67, "Si46–Ge72–F76": 71, "F76–H77–Si46": 174, "Ge72–Si46–H77": 36}, "imaginary_wavenumber_per_cm": 1080, "bonded_neighbours_Å": {"Si46": "H77 1.73, Si43 2.36, Si37 2.36, Si45 2.39", "Ge72": "H77 1.93, F76 2.01, I74 2.53, I75 2.53, I73 2.60", "F76": "Ge72 2.01", "H77": "Si46 1.73, Ge72 1.93"}, "loewdin_charges_e": {"Si46": 0.05, "Ge72": 0.55, "F76": -0.48, "H77": 0.19, "mean of all atoms": 0.04}, "gap_eV": {"r²SCAN+rVV10": 0.74, "HSE06-D3(BJ)": 1.16}, "dipole_e_Å": -0.34}, {"state": "intermediate 2", "is": "a minimum", "energy_eV": -0.16, "lengths_Å": {"Ge72–F76": 1.73, "Si46–H77": 1.49, "F76–H77": 2.77, "Ge72–Si46": 4.57}}, {"state": "the path's end", "is": "a minimum", "energy_eV": -0.16, "lengths_Å": {"Ge72–F76": 1.73, "Si46–H77": 1.49, "F76–H77": 2.67, "Ge72–Si46": 5.13}, "stiff_vibrations_per_cm": [2167], "bonded_neighbours_Å": {"Si46": "H77 1.49, Si37 2.34, Si45 2.35, Si43 2.35", "Ge72": "F76 1.73, I73 2.49, I74 2.49, I75 2.49", "F76": "Ge72 1.73", "H77": "Si46 1.49"}, "loewdin_charges_e": {"Si46": 0.16, "Ge72": 0.79, "F76": -0.46, "H77": -0.04, "mean of all atoms": 0.04}, "gap_eV": {"r²SCAN+rVV10": 0.81, "HSE06-D3(BJ)": 1.32}, "dipole_e_Å": 0.23}, {"state": "the surface after the step", "is": "a minimum", "lengths_Å": {"Si46–H77": 1.5}, "stiff_vibrations_per_cm": [2145], "bonded_neighbours_Å": {"Si46": "H77 1.50, Si37 2.35, Si45 2.35, Si43 2.35", "H77": "Si46 1.50"}, "loewdin_charges_e": {"Si46": 0.15, "H77": -0.05, "mean of all atoms": 0.04}, "gap_eV": {"r²SCAN+rVV10": 1.42, "HSE06-D3(BJ)": 1.85}, "band_edges_from_the_vacuum_eV": {"r²SCAN+rVV10": {"highest_filled": -5.04, "lowest_empty": -3.62}, "HSE06-D3(BJ)": {"highest_filled": -5.27, "lowest_empty": -3.43}}, "dipole_e_Å": 0.0}, {"state": "the leaving gas", "is": "a molecule of GeI₃F", "lengths_Å": {"Ge72–F76": 1.73}, "bonded_neighbours_Å": {"Ge72": "F76 1.73, I73 2.49, I75 2.49, I74 2.49", "F76": "Ge72 1.73"}, "loewdin_charges_e": {"Ge72": 0.81, "F76": -0.46, "mean of all atoms": 0.05}, "homo_lumo_gap_eV": {"r²SCAN+rVV10": 3.17, "HSE06-D3(BJ)": 3.9}}]}, "structures": {"about": "Positions in Å of the reacting groups and the atoms that hold them, with the vacuum along +z. The minima and saddles are r²SCAN+rVV10's. The slab is periodic in its plane, so two bonded atoms may be printed a cell apart.", "the path's start": "Si37 5.79 5.55 13.81; Si43 1.91 5.56 13.82; Si45 3.84 2.19 13.83; Si46 3.85 4.43 14.55; Ge72 3.89 4.44 17.01; I73 3.78 6.74 18.09; I74 1.93 3.18 18.10; I75 5.91 3.33 18.07; F76 3.75 0.18 17.56; H77 3.32 0.96 17.83", "the saddle": "Si37 5.79 5.55 13.84; Si43 1.90 5.55 13.84; Si45 3.85 2.20 13.76; Si46 3.84 4.44 14.58; Ge72 3.85 4.33 17.60; I73 3.84 6.92 17.85; I74 1.69 3.75 18.79; I75 6.01 3.77 18.80; F76 3.86 2.45 16.87; H77 3.85 3.36 15.93", "the path's end": "Si37 5.77 5.55 13.76; Si43 1.93 5.55 13.78; Si45 3.84 2.22 13.78; Si46 3.85 4.44 14.54; Ge72 1.18 3.73 18.86; I73 1.20 6.22 18.79; I74 -1.11 2.76 18.77; I75 2.55 2.80 20.72; F76 1.98 3.21 17.41; H77 3.89 4.47 16.03"}, "run_times": ["relaxations with the learned potential PET-MAD and D3(BJ) (75 atoms): 27 s on 8 vCPUs (Intel Xeon).", "r²SCAN+rVV10 relaxation in our DFT code, with the learned potential PET-MAD choosing the steps, 9 runs (72 to 77 atoms): 29 to 84 s each on 16 vCPUs (AMD EPYC, Intel Xeon, Intel Xeon 6975P-C).", "r²SCAN+rVV10 single point in our DFT code, with a search for lower electronic states, 14 runs (72 to 77 atoms): 46 to 613 s each on 16 vCPUs (AMD EPYC, Intel Xeon).", "search for the step's paths with the learned potential PET-MAD and D3(BJ) (77 atoms): 1,445 s on 16 vCPUs (AMD EPYC).", "starts for a second search with the learned potential PET-MAD and D3(BJ) (77 atoms): 132 s on 8 vCPUs (Intel Xeon).", "searches for saddles and their ends with a learned potential, and not DFT (77 atoms): 40 s on one shared H100.", "single points on a second search's paths with the learned potential PET-MAD and D3(BJ) (77 atoms): 33 s on 4 vCPUs (Intel Xeon).", "r²SCAN+rVV10 relaxation of a molecule in our DFT code, with the learned potential PET-MAD choosing the steps, 3 runs (2 to 5 atoms): 11 to 27 s each on 8 vCPUs (AMD EPYC, Intel Xeon).", "r²SCAN+rVV10 single point of a molecule in our DFT code, with a search for lower electronic states, 3 runs (2 to 5 atoms): 17 to 38 s each on 8 vCPUs (AMD EPYC, Intel Xeon).", "r²SCAN+rVV10 search for saddles and their ends in our DFT code, with the learned potential PET-MAD choosing the steps (77 atoms): 2,963 s on 16 vCPUs (AMD EPYC).", "search for the lowest product with the learned potential PET-MAD and D3(BJ) (77 atoms): 66 s on 16 vCPUs (AMD EPYC).", "first guesses at the step's saddles with the learned potential PET-MAD and D3(BJ) (77 atoms): 201 s on 16 vCPUs (AMD EPYC).", "relaxations with a learned potential, and not DFT (72 atoms): 13 s on one shared H100.", "checks of the proposed structures with the learned potential PET-MAD and D3(BJ) (77 atoms): 21 s on 8 vCPUs (Intel Xeon).", "rev-vdW-DF2 single point of a molecule in our DFT code, with a search for lower electronic states, 2 runs (2 to 5 atoms): 9 to 21 s each on 8 vCPUs (AMD EPYC).", "RPBE single point of a molecule in our DFT code, with a search for lower electronic states, 2 runs (2 to 5 atoms): 6 to 13 s each on 8 vCPUs (AMD EPYC, Intel Xeon).", "HSE06-D3(BJ) single point of a molecule in our DFT code, with a search for lower electronic states, 2 runs (2 to 5 atoms): 12 to 25 s each on 8 vCPUs (AMD EPYC).", "rev-vdW-DF2 single point in our DFT code, with a search for lower electronic states (75 atoms): 36 s on 16 vCPUs (AMD EPYC).", "RPBE single point in our DFT code, with a search for lower electronic states (75 atoms): 36 s on 16 vCPUs (AMD EPYC).", "HSE06-D3(BJ) single point in our DFT code, with a search for lower electronic states (75 atoms): 14 s on one H200.", "rev-vdW-DF2 single points on 4 structures in our DFT code, with a search for lower electronic states (77 atoms): 304 s on 16 vCPUs (Intel Xeon).", "RPBE single points on 4 structures in our DFT code, with a search for lower electronic states (77 atoms): 151 s on 16 vCPUs (AMD EPYC).", "HSE06-D3(BJ) single points on 4 structures in our DFT code, with a search for lower electronic states (77 atoms): 54 s on one H200.", "r²SCAN+rVV10 force constants by finite differences in our DFT code, 5 runs (72 to 77 atoms): 213 to 663 s each on 16 vCPUs (AMD EPYC, Intel Xeon).", "r²SCAN+rVV10 force constants by finite differences in our DFT code, 2 runs (2 to 5 atoms): 25 to 107 s each on 8 vCPUs (AMD EPYC).", "single points of a molecule or a capped cluster in HSE06-D3(BJ), ωB97M-V, r²SCAN+rVV10, in a triple-zeta basis, in our DFT code, 7 runs (2 to 19 atoms): 3 to 121 s each on 8 vCPUs (AMD EPYC, Intel Xeon).", "CCSD(T) of a molecule or a capped cluster in a triple-zeta basis, with MP2 in a quadruple-zeta one, in our DFT code, 4 runs (17 to 19 atoms): 183 to 366 s each on 32 vCPUs (AMD EPYC, Intel Xeon).", "CCSD(T) of a molecule or a capped cluster in a triple-zeta basis, with MP2 in a quadruple-zeta one, in our DFT code, 2 runs (2 to 14 atoms): 4 to 74 s each on 8 vCPUs (AMD EPYC).", "CCSD(T) of a molecule or a capped cluster in a triple-zeta basis, with MP2 in a quadruple-zeta one, in our DFT code (5 atoms): 53 s on 16 vCPUs (AMD EPYC)."]}